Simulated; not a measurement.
{"film": "amorphous InGaZnO₄ of low density (5.24 g/cm³)", "defect": "an added O₂ molecule", "series": "O₂ molecules in amorphous InGaZnO₄ of low density (5.24 g/cm³), from site to site", "method": "Plane-wave PAW DFT in our DFT code, at the one k-point (¼, ¼, ¼) and at the film's own fixed lattice. r²SCAN found the structures, with the middle of a smooth cutoff at 330 eV in the searches and then at 540 eV. HSE06, DD-PBE0 and HISS are single points at those structures, at 510 eV. DD-PBE0 has 1/ε∞ = 0.307 of exact exchange, by the film's calculated ε∞, and HISS is a double range-separated hybrid. An even number of electrons was relaxed without spin, and then tested for a lower magnetic state in r²SCAN, but not in the hybrids. \"HSE06, relaxed\" is no single point, but has each structure converged again in HSE06. At each charge DFT relaxed starting structures about the site. Where a first round of those gave a form of the wanted sort, with an even number of electrons, a learned potential proposed more. The lowest form of that sort was taken, which needn't be the lowest in the cell. Where hops were searched, it then settled, step by step, into any lower minimum that it reaches with its charge kept, either over less than 0.2 eV or, if that minimum is no hop away, by a way no higher than its lowest hop. The film wasn't annealed about it. The two added O stay bonded: as a molecule at 0, a superoxide at −1 and a peroxide at −2. Unlike other even forms, the molecule was relaxed with spin, as a triplet, and has to keep at least 1.4 of its spin of 2 on its own atoms. Two separate added O may lie lower, and so may the charge −4, as two oxide ions. The first starts lay within about 3.5 Å of the chosen O, and were followed wherever they relaxed to. No dispersion correction was added, which would lower a molecule's energy in the film. Its turning and rattling are treated as harmonic vibrations, which is crude in a wide void. A formation energy has the Fermi level at the same method's conduction edge, counts O from ½O₂ at rest, and has Kumagai and Oba's correction for a charge's images. A level (q/q′) is the Fermi level at which those charges' lowest forms tie. Unless they say otherwise, levels are counted from the same method's conduction edge in the perfect cell, with its atoms at rest, so a positive one is in the band. The valence edge is that cell's highest filled level, and a level under it means that the holes would rather be in the band. Two charges' forms may lie at different places, and what is calculated from both then includes the energy of that move. The edges are from a 2×2×2 mesh through Γ. Electrons that spread over more than a quarter of the atoms are the band's, and give no value. Atoms' charges and spins, lengths and harmonic wavenumbers are r²SCAN's, the last with all but the defect's own atoms held. A free energy adds the ideal gases, those atoms' modes and an O₂'s spin states, less the chosen O's three modes for each O of the film that those atoms include or replace, and no other change in the film's vibrations or edges. To see whether the glass itself had relaxed, each of r²SCAN's forms was undone and relaxed, which can miss a gain. A form one hop away wasn't, and may include one. It's the end of a hop that was recorded, and others may end lower. In, Ga and Zn count as bonded to O, F or N within 2.65, 2.35 and 2.5 Å, and to Cl within 0.35 more. Two anions are bonded within 2.1 Å, or 2.3 with Cl. A metal's count of O leaves out an added O₂. Its bond to O is broken or made if it passes that length by 0.15 Å on both sides. Coordinates are in Å from the middle of the defect's anions, or from the O that has most of a lone hole, as are a form's distances to the chosen site and to other forms. The film's change leaves out any atom that is added or taken out, with its bonds.", "film's_making": "The film is modelled by 8 cubic, periodic and stoichiometric cells of 168 atoms, with no surface and no hydrogen of their own. A learned potential cooled each from a melt, at 10 K/ps from 1,900 to 700 K, in a swollen box that it then released, which left it less dense, with wider voids. r²SCAN relaxed the cells to zero pressure, though a cube keeps a shear stress of about 1 GPa, and aged them: it put a vacancy (neutral, and +2) or a proton at each O, or a hydride beside each metal atom, relaxed, undid that and relaxed again, and kept any form that was over 0.04 eV lower with no O–O or metal–metal bond. A wider search can still find lower ones. A sputtered or ALD film isn't made so, and its structure may differ.", "known_errors": "At 30 sites of ten such defects in three compositions, r²SCAN's search was repeated with up to twice the starts and other random shakes. Of their 55 forms, 51 kept their energy within 0.05 eV. The other four differed by 0.3 to 0.5 eV (20 to 35% of r²SCAN's mean gap), two each way, so a search can miss a lower form. In cells four times as large, relaxed again in r²SCAN at the lower cutoff and with no new search, 55 formation energies moved by 0.13 eV, and 39 levels by 0.12 (root mean squares; both about 9% of that gap). Those of charged added O, of two holes and of two trapped electrons moved by up to 0.5. At the same structures, 16 r²SCAN levels differed in VASP by 0.04 eV, and 47 formation energies by 0.08 (root mean squares; 3 and 6% of that gap). From each method's conduction edge, 27 two-electron levels of added O, and of N, F or Cl in an O's place, lay on average 0.60 eV higher in r²SCAN than in the RPA with G₀W₀'s edge, and 0.42 higher in HSE06 (20 and 14% of G₀W₀'s gap). DD-PBE0's and HISS's differed from the RPA's by 2 and 4% of it (root mean squares).", "lab_check": "No energy or level of this defect in an amorphous film was compared with a measurement, so those and their trends with composition are unchecked. We found no sound measured energy of a peroxide of In, Ga or Zn. In crystals, the enthalpies of making Li₂O₂, SrO₂ and BaO₂ from their metals' oxides and O₂ were compared with measured ones, at 298 K and with r²SCAN's harmonic modes. HSE06's were too high by 0.29 eV for each added O (a root mean square; 49% of their size), which misses our bar of 0.2 eV, DD-PBE0's by 49%, HISS's by 41% and r²SCAN's by 27%. HSE06's changes between metals were off by 17% of the measured changes, within our bar of 50%. HSE06's gap of amorphous InGaZnO₄ is 21% under measured ones, and DD-PBE0's and HISS's are 8 to 9% over.", "cell": {"atoms": "In24 Ga24 Zn24 O96", "side_Å": 13.43, "film's_density_g/cm³": 5.24}, "site": "cell 1, site 143, an O that was chosen beside its cell's widest void", "cell's_gap_eV": {"r²SCAN": 1.5, "HSE06": 2.66, "DD-PBE0": 3.92, "HISS": 3.55, "HSE06, relaxed": 2.73}, "calculated_static_permittivity_in_the_correction": 10.0, "charges": [{"charge": "0", "starting_structures": "28, of which 1 shared their charge with a band, or had another spin on the molecule", "it_is": "a triplet O₂ molecule", "bonds": ["O–O at 1.207 Å"], "its_anions": [{"atom": "O", "its_metals_(and_how_many_O_each_has)": "none", "Bader_charge_e": -0.03, "spin": 0.96}, {"atom": "O", "its_metals_(and_how_many_O_each_has)": "none", "Bader_charge_e": -0.01, "spin": 0.98}], "from_the_chosen_site_Å": 3.23, "film's_change": {"furthest_move": "O by 0.03 Å"}, "atoms_within_3.5_Å_xyz": "O -0.43 0.29 -0.30; O 0.43 -0.29 0.30; O 1.29 1.51 -2.57; O 1.46 2.41 1.77; O -1.45 2.07 2.27; O -0.12 -3.45 0.19", "its_own_atoms'_wavenumbers_cm⁻¹": [1602, 90, 75, 61, 42, 13], "formation_energy_eV": {"r²SCAN": -0.16, "HSE06": 0.06, "DD-PBE0": 0.06, "HISS": 0.04, "HSE06, relaxed": 0.05}, "to_add_for_a_free_energy_eV": {"against": "0.2 bar of O₂", "100 °C": 0.45, "250 °C": 0.61}}, {"charge": "−1", "starting_structures": "14", "it_is": "a superoxide ion", "bonds": ["O–O at 1.341 Å"], "its_anions": [{"atom": "O", "its_metals_(and_how_many_O_each_has)": "Zn at 2.18 Å (3 O), Zn at 2.42 Å (3 O)", "Bader_charge_e": -0.39, "spin": 0.45}, {"atom": "O", "its_metals_(and_how_many_O_each_has)": "Zn at 2.09 Å (3 O)", "Bader_charge_e": -0.43, "spin": 0.46}], "from_the_chosen_site_Å": 3.98, "film's_change": {"furthest_move": "Zn by 1.41 Å", "move_over_0.5_Å": "6 Zn, 10 O, 1 Ga and 2 In", "bonds_broken": "3 In–O, 3 Ga–O and 6 Zn–O", "bonds_made": "3 In–O, 2 Ga–O and 3 Zn–O"}, "its_own_atoms'_wavenumbers_cm⁻¹": [1120, 385, 277, 224, 157, 114], "formation_energy_eV": {"r²SCAN": -0.48, "HSE06": -0.33, "DD-PBE0": -0.84, "HISS": -0.84}, "of_which_the_images'_correction_in_r²SCAN_eV": 0.06, "to_add_for_a_free_energy_eV": {"against": "0.2 bar of O₂"}}, {"charge": "−2", "starting_structures": "40", "it_is": "a peroxide ion", "bonds": ["O–O at 1.513 Å"], "its_anions": [{"atom": "O", "its_metals_(and_how_many_O_each_has)": "Zn at 2.03 Å (3 O), Zn at 2.05 Å (3 O)", "Bader_charge_e": -0.68}, {"atom": "O", "its_metals_(and_how_many_O_each_has)": "Zn at 1.95 Å (3 O), In at 2.27 Å (4 O), Zn at 2.42 Å (3 O)", "Bader_charge_e": -0.74}], "from_the_chosen_site_Å": 4.01, "film's_change": {"furthest_move": "Zn by 1.52 Å", "move_over_0.5_Å": "6 Zn, 10 O and 1 Ga", "bonds_broken": "3 In–O, 3 Ga–O and 7 Zn–O", "bonds_made": "3 In–O, 2 Ga–O and 4 Zn–O"}, "atoms_within_3.5_Å_xyz": "O -0.34 0.49 -0.47; O 0.34 -0.49 0.47; Zn 1.43 0.51 -1.45; Zn -1.08 -1.82 0.60; Zn -0.06 2.31 0.44; In 1.61 0.31 2.17; O 1.85 2.05 -0.21; O -0.09 1.68 2.40; O 2.46 -1.11 -1.44; O -2.76 -1.39 -0.37; O -1.54 -1.38 2.48; O 2.77 -1.35 1.61", "its_own_atoms'_wavenumbers_cm⁻¹": [821, 475, 403, 339, 276, 197], "highest_filled_Kohn–Sham_level,_where_it's_over_the_valence_edge_and_lies_at_the_defect,_from_the_conduction_edge_eV": {"r²SCAN": -0.83, "HSE06": -2.05, "DD-PBE0": -3.36, "HSE06, relaxed": -1.96}, "formation_energy_eV": {"r²SCAN": -1.22, "HSE06": -1.28, "DD-PBE0": -2.31, "HISS": -2.2, "HSE06, relaxed": -1.37}, "of_which_the_images'_correction_in_r²SCAN_eV": 0.4, "to_add_for_a_free_energy_eV": {"against": "0.2 bar of O₂"}}], "between_the_charges'_forms_in_r²SCAN_Å": {"0 and −1": 6.6, "0 and −2": 6.6, "−1 and −2": 0.2}, "levels_from_the_conduction_edge_eV": {"(0/−2)": {"r²SCAN": -0.53, "HSE06": -0.67, "DD-PBE0": -1.18, "HISS": -1.12, "HSE06, relaxed": -0.71}, "(0/−1)": {"r²SCAN": -0.32, "HSE06": -0.38, "DD-PBE0": -0.89, "HISS": -0.88}, "(−1/−2)": {"r²SCAN": -0.74, "HSE06": -0.95, "DD-PBE0": -1.47, "HISS": -1.36}}, "correlation_energy_U,_the_second_electron's_level_less_the_first's_eV": {"r²SCAN": -0.42, "HSE06": -0.57, "DD-PBE0": -0.58, "HISS": -0.48}, "stablest_of_these_charges_at_the_conduction_edge,_before_any_hop": {"r²SCAN": "−2", "HSE06": "−2", "DD-PBE0": "−2", "HISS": "−2", "HSE06, relaxed": "−2"}, "those_methods_agree_on_it": true, "notes": ["At charge 0, its lowest wavenumber is too small to resolve, or imaginary if negative, and counts as 15 cm⁻¹ in a free energy.", "At charge −1, relaxing in HSE06 led to another structure, with a move of 0.9 Å, so that has no value.", "At charge −1, the film doesn't go back once the defect is undone, but in r²SCAN stays 0.21 eV over where it began.", "At charge −2, the film doesn't go back once the defect is undone, but in r²SCAN stays 0.21 eV over where it began."], "note_on_the_runs": "A run of rough relaxations has up to four, with the time of all and the steps of the longest.", "run_times": ["rough r²SCAN relaxations of a search, in our DFT code, 8 runs (168 to 170 atoms): 51 to 3,360 s each on 8 vCPUs (AMD EPYC, Intel Xeon).", "rough r²SCAN relaxations of a search, in our DFT code, 31 runs (168 to 170 atoms): 111 to 3,152 s each on 4 vCPUs (AMD EPYC, Intel Xeon).", "relaxations with a learned potential, and not DFT, 2 runs (170 atoms): 6 to 7 s each on one shared H100.", "r²SCAN relaxation and single point, in our DFT code (170 atoms): 540 s on 16 vCPUs (Intel Xeon).", "single points in HSE06, DD-PBE0, HISS, with the search for lower states, in our DFT code, 3 runs (170 atoms): 42 to 204 s each on one H100.", "HSE06 relaxation and single point, in our DFT code, 4 runs (168 to 170 atoms): 22 to 68 s each on one H100.", "r²SCAN force constants by finite differences, in our DFT code, 4 runs (168 to 170 atoms): 464 to 1,830 s each on 8 vCPUs (Intel Xeon).", "r²SCAN relaxation and single point, in our DFT code, 4 runs (168 to 170 atoms): 356 to 1,815 s each on 8 vCPUs (Intel Xeon).", "the molecule O₂ in each method, in our DFT code (2 atoms): 46 s on one H200.", "r²SCAN relaxation and single point, in our DFT code (168 atoms): 16 s on one H200.", "single points in HSE06, DD-PBE0, HISS, with the search for lower states, in our DFT code (168 atoms): 54 s on one H200.", "single points in r²SCAN, HSE06, DD-PBE0, HISS, with the search for lower states, in our DFT code (168 atoms): 133 s on one H200.", "single points in HSE06, with the search for lower states, in our DFT code (168 atoms): 43 s on one H200."]}